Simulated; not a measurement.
{"formula": "SnW3(PO4)6", "space_group": "P1", "property": "relaxed structure and formation energy", "method": {"name": "r²SCAN+U (U = 3 eV on W)", "program": "dft", "known_error": "On oxides and halides with a U in our tests, it missed measured formation enthalpies by 0.03 eV per atom and volumes by 1% on average. Its competing phases and elements may have used one too. Put on one zero, their energies agreed within 0.13 meV per atom in nine of ten, but about one magnetic run in fifty ended in another state."}, "notes": ["DFT took every step of the relaxation. No distortion of lower symmetry was looked for, except any that an order of spins or orbitals brings, so the crystal may be unstable against one.", "The values with spin–orbit coupling rest on a further run, with no atom moved and the spins started along c. All the others leave it out.", "The hull is built from a list of measured and predicted phases of these elements, in the same method. Most of those were relaxed by a learned potential and then loosely by DFT, which in a few left the potential's cell as it was.", "The energies of the metals with a U, and of O₂, F₂ and Cl₂, each have a shift that is fitted to measured formation enthalpies.", "A label such as W1 counts that element's sites, in the structure's order.", "The formation energy isn't corrected for spin–orbit coupling.", "The gap in r²SCAN+U may be too narrow, but a U on Mo or W can also open a gap in a crystal that is really a metal.", "The magnetic orders were compared without spin–orbit coupling, which is strong on W, and can change which is lowest.", "r²SCAN+U can choose the wrong magnetic order, or give one to a crystal that really has none.", "With a U, an order of the d orbitals can distort a crystal far more than it really does."], "caution": "Some of these results are doubtful; see the notes after them.", "structure": {"cell": {"a": 8.566, "b": 8.582, "c": 8.921, "alpha": 118.7, "beta": 90.19, "gamma": 119.73}, "sites": [["Sn", "1a", 0, 0, 0], ["W", "1a", 0.2922, 0.5876, 0.8714], ["W", "1a", 0.5013, 0.9992, 0.5053], ["W", "1a", 0.7828, 0.5795, 0.3591], ["P", "1a", 0.1051, 0.7911, 0.1826], ["P", "1a", 0.1808, 0.7939, 0.686], ["P", "1a", 0.3916, 0.5062, 0.1889], ["P", "1a", 0.6162, 0.508, 0.6873], ["P", "1a", 0.6749, 0.0721, 0.1796], ["P", "1a", 0.8945, 0.0743, 0.6809], ["O", "1a", 0.0192, 0.6751, 0.5205], ["O", "1a", 0.0891, 0.274, 0.7309], ["O", "1a", 0.1206, 0.968, 0.1692], ["O", "1a", 0.1419, 0.6496, 0.0135], ["O", "1a", 0.1767, 0.9601, 0.8554], ["O", "1a", 0.1854, 0.6267, 0.7033], ["O", "1a", 0.1948, 0.3221, 0.153], ["O", "1a", 0.2626, 0.8986, 0.3502], ["O", "1a", 0.3688, 0.9243, 0.6551], ["O", "1a", 0.3964, 0.5583, 0.0464], ["O", "1a", 0.4482, 0.7078, 0.3734], ["O", "1a", 0.4565, 0.5422, 0.7436], ["O", "1a", 0.4941, 0.9029, 0.016], ["O", "1a", 0.542, 0.4613, 0.1926], ["O", "1a", 0.5501, 0.2879, 0.6485], ["O", "1a", 0.6265, 0.0624, 0.3448], ["O", "1a", 0.6277, 0.5121, 0.5212], ["O", "1a", 0.739, 0.2902, 0.2188], ["O", "1a", 0.7453, 0.1202, 0.6626], ["O", "1a", 0.7992, 0.6759, 0.845], ["O", "1a", 0.8282, 0.0309, 0.1515], ["O", "1a", 0.8614, 0.8857, 0.4995], ["O", "1a", 0.8774, 0.029, 0.8277], ["O", "1a", 0.9148, 0.6399, 0.183]], "relaxed_in": "r²SCAN+U (U = 3 eV on W)", "before_relaxation": {"source": "a calculated one from the Materials Project", "space_group": "R3", "cell": {"a": 8.855, "c": 21.59}, "sites": [["Sn", "3a", 0, 0, 0], ["W", "3a", 0, 0, 0.2219], ["W", "3a", 0, 0, 0.5015], ["W", "3a", 0, 0, 0.7211], ["P", "9b", 0.0016, 0.7129, 0.6114], ["P", "9b", 0.046, 0.3786, 0.7773], ["O", "9b", 0.0093, 0.8178, 0.5526], ["O", "9b", 0.0174, 0.2033, 0.0515], ["O", "9b", 0.0233, 0.1931, 0.7743], ["O", "9b", 0.0297, 0.8294, 0.2775], ["O", "9b", 0.15, 0.4654, 0.8358], ["O", "9b", 0.1507, 0.6767, 0.337], ["O", "9b", 0.1604, 0.4736, 0.115], ["O", "9b", 0.1678, 0.7012, 0.6106]]}}, "values": {"formation_energy_eV_per_atom": -2.329, "energy_above_hull_meV_per_atom": 5, "band_gap_eV": 1.41, "gap_is_direct": false, "least_direct_gap_eV": 1.44, "density_g_per_cm3": 4.35, "volume_Å3_per_atom": 13.93, "magnetic_order": "ferromagnetic", "kind_of_order_is_decided_in_this_method": true, "net_moment_μB_per_formula_unit": 4.0, "band_gap_with_spin_orbit_eV": 1.28, "dimensions_of_bonding": 3, "is_polar": true, "nearest_neighbours_Å": {"P–O": 1.5, "W–O": 1.89, "Sn–O": 2.02}, "neighbours": {"Sn": "6 O (2 at 2.02, 1 at 2.03 and 3 at 2.04 Å) [SnO₆ octahedron]", "W1 and W2": "6 O at 1.89 to 1.99 Å [WO₆ octahedron, angles 86 to 93°]", "W3": "6 O at 1.99 to 2.06 Å [WO₆ octahedron, angles 86 to 96°]", "P1, P2, P3, P4, P5 and P6": "4 O at 1.50 to 1.57 Å", "O1, O2, O4, O6, O8, O9, O10, O11, O12, O13, O14, O15, O16, O17, O18, O19, O22 and O24": "1 P at 1.50 to 1.57 Å and 1 W at 1.89 to 2.06 Å (P–O–W 140 to 165°)", "O3, O5, O7, O20, O21 and O23": "1 P at 1.51 to 1.52 Å and 1 Sn at 2.02 to 2.04 Å (P–O–Sn 139 to 146°)"}, "lowest_mixture_of_other_formulas": [{"formula": "WO(PO4)", "space_group": "P2_12_12_1", "share_of_atoms": 0.412, "formation_energy_eV_per_atom": -2.329, "structure_is_from": "the Materials Project"}, {"formula": "SnP2O7", "space_group": "P-1", "share_of_atoms": 0.294, "formation_energy_eV_per_atom": -2.341, "structure_is_from": "the Materials Project"}, {"formula": "WP2O7", "space_group": "P2_1", "share_of_atoms": 0.294, "formation_energy_eV_per_atom": -2.334, "structure_is_from": "the Materials Project"}], "energy_above_that_mixture_meV_per_atom": 5}, "notes_on_the_results": {"notes": ["The crystal's relaxation began in space group R3 with 34 atoms in the primitive cell, and didn't keep that symmetry.", "Through its 6 O, Sn shares corners with 6 P. Through its 6 O, each W shares corners with 6 P. Through its 4 O, each P shares corners with 1 Sn and 3 W.", "Started from a learned potential's guess instead, DFT ends with 9 of the 34 atoms over 0.15 Å from the places that are given, by up to 0.31 Å for O. That is 25 meV higher for all 34 atoms together, though on another k-mesh.", "The formation energy is relative to grey Sn, W's fitted energy, black P (measured enthalpies usually start from red P or else from white P, which lies higher) and O₂'s fitted energy.", "No other structure of this formula was found to lie lower.", "Occupations of the d shells' natural orbitals, out of 1 for each spin, with U = 3 eV on W: W3, majority 0.97 × 2, 0.31, 0.29, 0.22 and minority 0.29, 0.27, 0.17, 0.13 × 2; W2, majority 0.97, 0.35, 0.33, 0.30, 0.29 and minority 0.33 × 2, 0.25 × 2, 0.19; W1, majority 0.97, 0.36, 0.33, 0.30, 0.29 and minority 0.34, 0.32, 0.25 × 2, 0.18.", "The electrons with a U may settle in several states, and this is the lowest that a search found in this cell. The orbitals with a U have less symmetry than the starting structure, and the atoms were free to follow.", "The band gap is indirect, from the zone-boundary point k = (0.5, −0.5, 0.5) to the zone-boundary point k = (0.5, 0, −0.5). Both edges of the gap belong to the majority spin. The least direct gap within one spin lies at the zone-boundary point k = (0.5, 0, −0.5). Here k is in the reciprocal axes of the conventional cell."]}, "run_times": {"relaxation_and_ground_state": ["The learned potential PET-MAD, first guess at the structure, which DFT may not use (34 atoms): 21 s on 4 vCPUs (AMD EPYC).", "r²SCAN+U single point, 72 runs: from 11 s (34 atoms, 25 k-points, spin-polarised, light settings) to 5.5 min (136 atoms, 32 k-points, spin-polarised) on 16 vCPUs, summing to 54 min.", "r²SCAN+U single point, 2 runs (34 atoms, 16 k-points, spin-polarised, light settings): 17 to 24 s each on 4 vCPUs (AMD EPYC).", "r²SCAN+U search for the lowest filling of the orbitals, 5 runs (34 atoms, spin-polarised, light settings): from 40 s (9 k-points) to 32 min (8 k-points) on 4 vCPUs (AMD EPYC), summing to 56 min.", "r²SCAN+U relaxation, 4 runs (34 atoms, spin-polarised): from 45 s (3×3×3 k-mesh, 3 steps) to 2.6 min (3×3×3 k-mesh, 12 steps) on 16 vCPUs (AMD EPYC), summing to 6.6 min.", "r²SCAN+U single point (34 atoms, 3×3×3 k-mesh, spin-polarised): 30 s on 16 vCPUs (AMD EPYC).", "r²SCAN+U single point (34 atoms, 25 k-points, light settings): 3.6 min on 4 vCPUs (AMD EPYC).", "r²SCAN+U single point with band energies, 4 runs (34 atoms, spin-polarised): from 1.8 min (3×3×3 k-mesh, bands at 19 k-points) to 3.5 min (120 k-points, bands at 121 k-points) on 16 vCPUs, summing to 9.7 min.", "r²SCAN+U+SOC single point with band energies, 2 runs (34 atoms, 3×3×3 k-mesh): 12 min (bands at 19 k-points) and 1.9 h (with a search for the band edges over many further k-points) on 16 vCPUs (AMD EPYC).", "Together these used 57 vCPU-hours."]}}